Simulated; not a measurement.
{"formula": "NaMg4(AsO4)3", "space_group": "I-42d", "property": "Bader charges", "method": {"name": "r²SCAN, with Bader's analysis of the density", "program": "our DFT code", "known_error": "In our tests on over 100 crystals, our DFT code's and VASP's mean charges of an element differed by 0.01 e in the median, and by about 0.3 e at most, in perchlorates, where our DFT code's match a calculation with all the electrons."}, "notes": ["Sites are numbered by element in the order of the structure's list, and are given only where an element's atoms differ by 0.05 e or more.", "A Bader charge is not an oxidation state: in a salt it's usually smaller, and in an alloy it also counts how the atoms share the space.", "Our own script averages the atoms' charges, and gives any maximum of the density on a bond between two like atoms of a non-metal or metalloid to those atoms.", "The remaining notes are on the crystal's structure and ground state.", "The gap in r²SCAN is typically 20 to 30% too narrow, by our tests."], "structure": {"cell": {"a": 6.81, "c": 19.163}, "sites": [["Na", "4a", 0, 0, 0], ["Mg", "8c", 0, 0, 0.2708], ["Mg", "8d", 0.2572, 0.25, 0.125], ["As", "4b", 0, 0, 0.5], ["As", "8d", 0.845, 0.25, 0.125], ["O", "16e", 0.0077, 0.2034, 0.1906], ["O", "16e", 0.0461, 0.224, 0.3491], ["O", "16e", 0.0579, 0.2068, 0.5441]], "relaxed_in": "r²SCAN", "starting_structure": "a measured one from the Crystallography Open Database"}, "values": {"mean_charges_e": {"Na": 0.88, "Mg": 1.78, "As": 2.84, "O": -1.37}, "charges_of_unlike_sites_e": {"As1": 2.87, "As2": 2.82}, "mean_basin_volumes_Å3": {"Na": 7.7, "Mg": 4.7, "As": 7.5, "O": 14.4}}, "ground_state": {"method": "r²SCAN", "program": "our DFT code", "energy_above_hull_meV_per_atom": 0, "magnetic_order": "none"}, "run_times": {"this_property": ["Our DFT code, r²SCAN single point with Bader charges (40 atoms, 100 k-points): 18 s on 16 vCPUs (AMD EPYC)."]}}